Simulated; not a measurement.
{"formula": "InP", "space_group": "F-43m", "property": "point defect", "of": {"defect": "interstitial Ag"}, "method": {"name": "HSE06 supercell at one k-point, with the atoms relaxed from where r²SCAN+rVV10 left them after a search in PBEsol, and corrected for its size, with r²SCAN+rVV10's changes of energy in a larger supercell of 128 atoms", "program": "VASP 6.6.1, with our DFT code for the band gap and the permittivities, and pydefect 0.10.1 for the correction", "known_error": "Twelve levels of V to Ni in five semiconductors, none an oxide or halide, lay 0.2 eV too near the valence band on average and up to 0.75; those tests had no larger supercell, no relaxation in the hybrid and no 4d or 5d guest. This method failed a later check on impurities of many sorts, though it would have passed without the cases in Ge. It missed 11 of 52 measured levels, and we allowed at most a fifth. With each missed one put at a band edge, it was off by 17% of the gap on average, and a guess of mid-gap by 24%. That leaves out 54 more, which it hadn't settled or hadn't been run for. Of the 33 in hosts other than Ge it missed 2, and was off by 9%, against that guess's 24%."}, "notes": ["Charges from +3 to −1 were calculated, in a supercell of 54 atoms whose images lie 12.5 Å apart. There, at one mean-value k-point, away from Γ, VASP relaxed 13 defect structures with PBEsol, and then, with r²SCAN+rVV10, the best at each charge that the defect held. A relaxation stops, often at its first step in the second functional, once it is predicted to gain under 4 meV more in the first or 8 meV in the second, and that gain is counted. One that runs out of steps may have up to 50 meV left. The size correction (after Kumagai and Oba) uses a static permittivity of 12.5.", "Where Ag has a partly filled d or f shell, its levels are less sure, since its starting structures and spins come from semilocal functionals, and a hybrid too can misplace such a shell.", "Only its likeliest places were calculated, so a lower one may have been missed. Only the nearest neighbours are listed, so longer bonds may be left out.", "A shallow level's depth isn't the hybrid's own, since the model takes its mass and permittivity from the study in r²SCAN."], "caution": "The crystal's structure or ground state is in some doubt; see the notes after the results.", "values": {"host_band_gap_eV": 1.42, "stable_charges": [1, 0], "transition_levels": [{"charges": "+1/0", "above_valence_band_eV": 1.42, "below_conduction_band_eV": 0.0, "kind": "shallow donor"}]}, "structure": {"cell": {"a": 5.886}, "sites": [["In", "4a", 0, 0, 0], ["P", "4c", 0.25, 0.25, 0.25]], "relaxed_in": "r²SCAN+rVV10", "starting_structure": "a measured one from the Crystallography Open Database"}, "ground_state": {"method": "r²SCAN+rVV10", "program": "our DFT code", "energy_above_hull_meV_per_atom": 0, "magnetic_order": "none"}, "notes_on_the_results": {"notes": ["VASP then relaxed the perfect cell and three of the defect's structures in HSE06, on the same lattice but without dispersion forces. The perfect cell's atoms hardly moved. The valence-band top is the perfect cell's highest level, moved by r²SCAN's step from its k-point to the true top, and the gap of 1.4 eV is HSE06's by our DFT code.", "With r²SCAN+rVV10, VASP also relaxed the states that are stable or nearly so in a larger supercell, of 128 atoms whose images lie 16.6 Å apart, and corrected them likewise. That changed their energies by −0.02 eV at +1. HSE06 wasn't run in that cell, and its energies at those charges are given the same changes.", "As the Fermi level rises through the gap, the defect's charge goes from +1 to 0. (+1/0) is shallow: no deeper state of its electron was found, and a hydrogen-like model with a calculated band mass of 0.097 free-electron masses binds it by under 0.01 eV. No negative state was found to be stable in the gap.", "Counting from the valence-band top, the study from r²SCAN+rVV10's energies, in the same gap, has (+1/0) shallow, under 0.01 eV from the conduction-band bottom by a hydrogen-like model.", "At a charge of +1, it has 4 P at 2.58 to 2.62 Å and 6 In at 2.98 to 3.09 Å.", "The defect's own relaxation in HSE06 gained 0.01 eV at +1, 0.01 eV at 0 and 0.26 eV at −1.", "The functionals r²SCAN+rVV10, HSE06 and DD-RSH-CAM agree that this defect can turn positive (a donor level), and that it is stable at a charge of +1 and 0. A level counts here however deep it is, and needn't dope the crystal. The one level that can be compared is (+1/0): r²SCAN+rVV10, HSE06 and DD-RSH-CAM make it shallow by the same hydrogen-like model, and differ by 1% of the gap. These results aren't independent: each hybrid starts from r²SCAN+rVV10's structures and spins and tries no other charge, and r²SCAN+rVV10 takes HSE06's band edges.", "Across a series of dopants between the atoms in this crystal, r²SCAN+rVV10, HSE06 and DD-RSH-CAM agree on the trend of the levels that all three give as values. Among 13 dopants, 31 pairs of those levels have the same charges and lie at least 5% of the gap apart in some functional, and all three put 31 of these pairs in the same order. That leaves out any level that one of them doesn't settle, on which they may agree less. On whether a dopant can turn positive, negative, both or neither anywhere in the gap, they agree for 12 of the 13 whose stable charges all three give.", "The remaining notes are on the crystal's structure and ground state.", "At its size, the gap in r²SCAN+rVV10 is typically 20 to 40% too narrow, by our tests, and can be under half the real one."]}, "run_times": {"this_property": ["Our DFT code, r²SCAN single point, 2 runs (2 atoms): 2 s (6×6×6 k-mesh) and 3 s (9×9×9 k-mesh) on 4 vCPUs (Intel Xeon).", "Our DFT code, r²SCAN single point with band energies, 3 runs (2 atoms): from 4 s (7×7×7 k-mesh, bands at 4 k-points) to 7 s (6×6×6 k-mesh, bands at 45 k-points) on 4 vCPUs, summing to 17 s.", "Our DFT code, HSE06 single point with band energies (2 atoms, 7×7×7 k-mesh, bands at 2 k-points): 11 s on 16 vCPUs (AMD EPYC).", "Our DFT code, r²SCAN DFPT Γ-point phonons, permittivity and Born charges with their ground state (2 atoms, 432 k-points, 2,000-point k-mesh for the density and further k-points of its own for the field's response): 14 s on 4 vCPUs (AMD EPYC).", "pydefect, finite-size charge corrections, 22 runs: 2 to 3 s each on 4 vCPUs, summing to 54 s.", "Its runs, timed or not, include those on the perfect crystal, and the semilocal search for the defect's structures."]}}